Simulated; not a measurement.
{"formula": "K3Sb", "space_group": "P6_3/mmc", "property": "band gap under pressure", "method": {"name": "r²SCAN+rVV10, from cells of slightly less and more volume with the shape and atoms relaxed, at 0 K", "program": "dft", "known_error": "In our tests of r²SCAN on nine mostly stiff crystals without moments, the gap's dE/d ln V was on average 1.0 eV from the measured one and its dE/dP 7 meV per GPa, though a soft crystal's error per GPa can be many times that."}, "notes": ["The slopes leave out spin–orbit coupling, which can change them.", "The remaining notes are on the crystal's structure and ground state.", "Without spin–orbit coupling, a narrow gap in r²SCAN+rVV10 of a compound of Sb, Te, Hg or Tl can be too wide as well as too narrow.", "With spin–orbit coupling a gap in r²SCAN+rVV10 is usually too narrow, so it needn't be nearer the real one than the gap without."], "values": {"gap_slope_with_pressure_meV_per_GPa": 112, "gap_slope_with_log_volume_eV": -1.56, "least_direct_gap_slope_with_log_volume_eV": -1.72, "hydrostatic_bulk_modulus_GPa": 13.9}, "structure": {"cell": {"a": 6.029, "c": 10.675}, "sites": [["K", "2b", 0, 0, 0.25], ["K", "4f", "1/3", "2/3", 0.5832], ["Sb", "2c", "1/3", "2/3", 0.25]], "relaxed_in": "r²SCAN+rVV10", "starting_structure": "a measured one from the Crystallography Open Database"}, "ground_state": {"method": "r²SCAN+rVV10", "program": "dft", "energy_above_hull_meV_per_atom": 0, "band_gap_eV": 0.79, "band_gap_with_spin_orbit_eV": 0.68, "magnetic_order": "none"}, "notes_on_the_results": {"notes": ["With 2% less and more volume (steps of 0.02 in ln V), and the shape and atoms relaxed, the pressure changes by +0.29 and −0.27 GPa, which is a bulk modulus of 13.9 GPa. Each 1% of volume changes a by 0.31% and c by 0.37%.", "The r²SCAN+rVV10 gap changes by +30 meV when squeezed and by −32 meV when stretched, so dE/d ln V is −1.56 eV and dE/dP is 112.3 meV per GPa.", "The least direct gap changes by +35 meV when squeezed and by −34 meV when stretched, so its dE/d ln V is −1.72 eV and its dE/dP is 124.1 meV per GPa."]}, "run_times": {"this_property": ["r²SCAN+rVV10 relaxation in a fixed cell, 5 runs (8 atoms, 144 k-points): from 6 s (1 step) to 10 s (3 steps) on 16 vCPUs (AMD EPYC), summing to 40 s.", "r²SCAN+rVV10 single point with band energies, 3 runs (8 atoms): from 13 s (75 k-points, bands at 36 k-points) to 15 s (75 k-points, bands at 35 k-points) on 4 vCPUs (AMD EPYC), summing to 43 s.", "Together these used 14 vCPU-minutes."]}}